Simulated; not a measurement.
{"material": "I4/mcm W₅Si₃(110) on P4/mmm CuAu(101)", "family": "joints between two conductors", "design": {"substrate": "CuAu", "film": "W5Si3", "fit": 1}, "method": "One abrupt interface between two stoichiometric slabs in vacuum, at 0 K, with the film strained to the substrate. Indices are on the axes of each space group's standard setting. Each crystal was relaxed beforehand in r²SCAN+rVV10 in VASP. The learned potential PET-MAD ranked its faces and endings, and with D3 chose the arrangement, and but for magnetic metals and some other magnets set the film's thinning and inner displacements and each slab's far face, which DFT holds as they are. r²SCAN+rVV10 in our DFT code (PAW, 480 eV, dipole correction) relaxed up to 6 Å on each side of the interface, and the same atoms of each slab alone, for up to three pairs of endings. The values are those of the pair with the highest work of separation less the cost of its two cuts, which is the potential's less what the bare slabs gain in DFT.", "check_against_measurements": {"summary": "The works were compared with published values for 30 pairs. The 6 pairs of solid elements, whose values rest on estimated surface energies, were 0.27 J/m² off (root mean square), but the 24 of a metal on a carbide, nitride or boride, mostly measured as liquid drops and then raised by 28% (the median by which the solid metals' calculated surface energies exceed their liquids' measured surface tensions), were 1.3 J/m² too high on average, and their differences hardly beat predicting none (1.15 against 1.26 J/m²). The work functions of 41 faces, nearly all of elements, were 0.31 eV off, and 0.11 eV too low on average. Works between other compounds, and the distance, are unchecked. About a fifth of the library was added after this comparison: most of its magnets, ordered alloys and semimetals, every crystal of over 24 atoms, and those with Pr, Nd or a noble gas.", "properties": {"work of separation": {"bar": "missed, with an error in a change of 1.18 J/m², against a bar of 0.45 and 1.44 for predicting no change", "least_change_taken_as_resolved": "1.45 J/m²"}, "contact potential": {"bar": "missed, with an error in a change of 0.41 eV, against a bar of 0.30 and 0.82 for predicting no change", "least_change_taken_as_resolved": "0.45 eV"}}}, "warnings": ["Nothing tests how far the two crystals would react in time, or whether this interface could be grown. Other faces, endings or oxygen contents can give very different values."], "caution": "Some of these results are doubtful; see the notes after them.", "substrate": {"formula": "CuAu", "space_group": "P4/mmm", "face": "(101)", "cells_in_the_ending": 1, "outer_planes_before_relaxing": "CuAu, CuAu at 2.2 Å", "on_the_relaxed_bare_face": "each element's outermost atom lies at a depth of 0.0 Å for Au and 0.1 Å for Cu", "bare_work_function_eV": 5.05}, "film": {"formula": "W5Si3", "space_group": "I4/mcm", "face": "(110)", "cells_in_the_ending": 1, "outer_planes_before_relaxing": "W₂Si, W₂ at 1.0 Å, W₂Si₂ at 2.4 Å", "on_the_relaxed_bare_face": "each element's outermost atom lies at a depth of 0.0 Å for Si and 0.3 Å for W", "note": "The lattice lengths are the unstrained crystal's, and the bare levels the strained film's.", "bare_work_function_eV": 4.72}, "fit": "2 cells of W₅Si₃(110) on 5 of CuAu(101), with [1-1-1] along [12-1], in 65.0 Å² and 124 atoms; the film is strained by +1.8% and −4.4% in the plane and +1.0% along its normal", "values": {"work_of_separation_J_per_m2": 3.33, "shortest_distance_across_A": 2.25, "contact_potential_eV": -0.32}, "standard_errors": {}, "definitions": {"work_of_separation_J_per_m2": "The energy to part the interface into two relaxed slabs, with the film still strained.", "shortest_distance_across_A": "The shortest distance between an atom of the substrate and one of the film.", "contact_potential_eV": "The film's work function less the substrate's, on the bare faces that join."}, "search": ["the learned potential PET-MAD, with D3's dispersion, relaxed 30 placings of 3 pairs of endings, and has a work of separation of 3.47 J/m² for this one", "CuAu ends, before relaxing and in one cell of its face, in CuAu, CuAu at 2.2 Å", "W₅Si₃ ends, before relaxing and in one cell of its face, in W₂Si, W₂ at 1.0 Å, W₂Si₂ at 2.4 Å", "CuAu's (101) is (111) on the fcc-like axes that are often used for it"], "other_endings": ["in the same DFT with W₅Si₃ ending in Si, W₂Si at 1.0 Å, W₂ at 2.0 Å (the cut goes through a plane of Si₂, and leaves it partly filled, with Si), which ranks 0.52 J/m² behind: contact potential −0.04 eV and work of separation 2.94 J/m², with a bare work function of 5.01 eV for W₅Si₃ and Si–Cu nearest across (its joined cell's furthest atom, of Cu, moved 1.13 Å)", "in the same DFT with W₅Si₃ ending in Si₂, W₂Si at 1.0 Å, W₂ at 2.0 Å, which ranks 0.90 J/m² behind: contact potential −0.26 eV and work of separation 2.51 J/m², with a bare work function of 4.79 eV for W₅Si₃ and Si–Cu nearest across (its joined cell's furthest atom, of Cu, moved 0.67 Å)"], "bonding": "shortest distance across 2.25 Å (Si–Cu, the film's atom first); contacts within 1.17 times their covalent radii and 0.7 Å of both atoms' shortest: Si–Cu 4.6 per nm² at 2.25–2.48 Å, W–Cu 16.9 per nm² at 2.64–3.11 Å, W–Au 15.4 per nm² at 2.64–3.06 Å", "structure": {"cell_A": [[-5.796, 4.488, 0.0], [-2.898, -8.976, 0.0], [0.0, 0.0, 40.32]], "symbols": "Cu Au Cu Au Cu Au Cu Au Cu Au Cu Au Cu Au Cu Au Cu Au Cu Au Cu Au Cu Au Cu Au Cu Au Cu Au Cu Au Cu Au Cu Au Cu Au Cu Au Cu Au Cu Au Cu Au Cu Au Cu Au Cu Au Cu Au Cu Au Cu Au Cu Au Si Si W W Si W W W W Si Si W W Si W W Si Si W W Si W W W W Si Si W W Si W W Si Si W W Si W W W W Si Si W W Si W W Si Si W W Si W W W W Si Si W W Si W W", "substrate_atoms": 60, "positions_from_the_learned_potential_A": [[-5.8, -0.55, 7.31], [-4.35, -2.82, 7.22], [-5.8, -3.08, 9.44], [-4.35, -0.84, 9.51], [-5.8, -1.13, 11.68], [-4.35, -3.37, 11.68], [-5.74, -3.69, 13.94], [-4.34, -1.46, 13.91], [-5.71, -1.91, 16.16], [-4.4, -4.2, 16.35], [-5.42, -4.52, 19.08], [-4.63, -2.0, 18.81], [-5.8, 3.94, 7.31], [-4.35, 1.67, 7.22], [-5.8, 1.41, 9.44], [-7.24, -5.33, 9.51], [-5.8, 3.36, 11.68], [-4.35, 1.12, 11.68], [-5.75, 0.77, 13.95], [-4.35, 3.06, 13.79], [-5.68, 2.53, 15.94], [-4.3, 0.31, 16.3], [-5.86, 0.35, 18.41], [-4.25, 2.65, 18.17], [-2.9, -0.55, 7.31], [-1.45, -2.82, 7.22], [-2.9, -3.08, 9.44], [-1.45, -0.84, 9.51], [-2.9, -1.13, 11.68], [-1.45, -3.37, 11.68], [-2.95, -3.74, 13.97], [-1.48, -1.53, 13.89], [-3.05, -1.98, 16.19], [-1.46, -4.1, 16.12], [-2.94, -3.9, 18.51], [-1.31, -1.73, 18.09], [-5.8, -5.04, 7.31], [-4.35, -7.31, 7.22], [-2.9, 1.41, 9.44], [-4.35, -5.33, 9.51], [-5.8, -5.61, 11.68], [-1.45, 1.12, 11.68], [-2.91, 0.77, 13.92], [-4.35, -5.93, 13.81], [-5.83, -6.44, 15.87], [-1.45, 0.23, 16.08], [-3.4, 0.32, 19.06], [-4.49, -6.81, 18.03], [-2.9, -5.04, 7.31], [-7.25, -2.82, 7.22], [-2.9, -7.57, 9.44], [-7.24, -0.84, 9.51], [-2.9, -5.61, 11.68], [-7.24, -3.37, 11.68], [-2.92, -8.2, 13.89], [-7.2, -1.46, 13.88], [-2.96, -6.44, 15.9], [-7.19, -4.12, 16.08], [-8.32, -4.05, 18.34], [-7.45, -1.66, 18.06], [-3.11, 2.35, 33.1], [-3.84, 0.11, 33.09], [-2.96, -3.93, 31.95], [-6.16, -0.34, 31.96], [-0.94, -2.13, 32.0], [-4.49, 1.59, 31.01], [-3.19, -1.36, 31.0], [-2.02, -5.5, 29.58], [-1.3, -3.25, 29.58], [-3.89, -3.62, 29.61], [-5.23, -0.64, 29.61], [-3.23, -1.34, 28.23], [-4.44, 1.57, 28.23], [-0.94, -2.13, 27.3], [-6.15, -0.34, 27.2], [-2.96, -3.93, 27.2], [-3.83, 0.11, 26.18], [-3.11, 2.36, 26.18], [-2.25, -1.69, 25.18], [-5.43, 1.9, 25.18], [-1.66, -4.38, 25.08], [-5.17, -0.67, 24.12], [-3.95, -3.61, 24.11], [-1.33, -3.26, 22.78], [-2.01, -5.5, 22.76], [-3.2, -1.4, 22.8], [-4.54, 1.6, 22.78], [-3.96, -3.65, 21.29], [-5.14, -0.61, 21.32], [-1.62, -4.41, 20.37], [-5.5, 1.97, 20.48], [-2.31, -1.68, 20.52], [-4.56, -2.14, 33.1], [-5.29, -4.38, 33.09], [-1.51, 0.56, 31.95], [-7.61, -4.82, 31.96], [-2.39, -6.62, 32.0], [-5.93, -2.9, 31.01], [-4.63, -5.85, 31.0], [-0.57, -1.01, 29.58], [-2.75, -7.74, 29.58], [-2.44, 0.86, 29.61], [-6.68, -5.13, 29.61], [-4.68, -5.83, 28.23], [-5.89, -2.92, 28.23], [-2.38, -6.62, 27.3], [-7.6, -4.83, 27.2], [-1.51, 0.56, 27.2], [-5.28, -4.38, 26.18], [-4.56, -2.13, 26.18], [-3.68, -6.17, 25.17], [-6.87, -2.58, 25.17], [-0.21, 0.11, 25.11], [-6.61, -5.17, 24.12], [-2.5, 0.91, 24.13], [-2.71, -7.76, 22.82], [-0.6, -1.0, 22.84], [-4.59, -5.86, 22.76], [-5.91, -2.86, 22.77], [-2.47, 0.92, 21.45], [-6.66, -5.17, 21.39], [-0.29, 0.09, 20.48], [-6.85, -2.64, 20.49], [-3.61, -6.21, 20.44]], "relaxed_positions_A": [[-5.8, -0.55, 7.31], [-4.35, -2.82, 7.22], [-5.8, -3.08, 9.44], [-4.35, -0.84, 9.51], [-5.8, -1.13, 11.68], [-4.35, -3.37, 11.68], [-5.74, -3.71, 13.94], [-4.34, -1.48, 13.93], [-5.73, -1.92, 16.17], [-4.41, -4.23, 16.39], [-5.42, -4.54, 19.08], [-4.65, -2.02, 18.78], [-5.8, 3.94, 7.31], [-4.35, 1.67, 7.22], [-5.8, 1.41, 9.44], [-7.24, -5.33, 9.51], [-5.8, 3.36, 11.68], [-4.35, 1.12, 11.68], [-5.74, 0.75, 13.96], [-4.35, 3.05, 13.79], [-5.67, 2.52, 15.95], [-4.32, 0.28, 16.33], [-5.9, 0.33, 18.48], [-4.22, 2.6, 18.18], [-2.9, -0.55, 7.31], [-1.45, -2.82, 7.22], [-2.9, -3.08, 9.44], [-1.45, -0.84, 9.51], [-2.9, -1.13, 11.68], [-1.45, -3.37, 11.68], [-2.96, -3.76, 13.96], [-1.49, -1.56, 13.91], [-3.08, -2.0, 16.23], [-1.48, -4.12, 16.13], [-2.91, -3.9, 18.58], [-1.31, -1.75, 18.1], [-5.8, -5.04, 7.31], [-4.35, -7.31, 7.22], [-2.9, 1.41, 9.44], [-4.35, -5.33, 9.51], [-5.8, -5.61, 11.68], [-1.45, 1.12, 11.68], [-2.93, 0.75, 13.93], [-4.36, -5.95, 13.81], [-5.83, -6.46, 15.88], [-1.47, 0.22, 16.08], [-3.41, 0.28, 19.05], [-4.46, -6.83, 18.06], [-2.9, -5.04, 7.31], [-7.25, -2.82, 7.22], [-2.9, -7.57, 9.44], [-7.24, -0.84, 9.51], [-2.9, -5.61, 11.68], [-7.24, -3.37, 11.68], [-2.92, -8.22, 13.89], [-7.2, -1.48, 13.89], [-2.99, -6.46, 15.89], [-7.21, -4.14, 16.08], [-8.31, -4.11, 18.39], [-7.48, -1.7, 18.07], [-3.12, 2.37, 33.14], [-3.84, 0.13, 33.13], [-2.96, -3.91, 32.0], [-6.17, -0.32, 32.0], [-0.94, -2.11, 32.04], [-4.49, 1.6, 31.05], [-3.19, -1.35, 31.05], [-2.03, -5.48, 29.62], [-1.31, -3.24, 29.62], [-3.89, -3.61, 29.65], [-5.24, -0.63, 29.65], [-3.24, -1.33, 28.28], [-4.45, 1.59, 28.28], [-0.94, -2.11, 27.34], [-6.16, -0.32, 27.24], [-2.97, -3.91, 27.24], [-3.84, 0.13, 26.22], [-3.12, 2.37, 26.22], [-2.24, -1.67, 25.23], [-5.44, 1.92, 25.21], [-1.67, -4.36, 25.12], [-5.18, -0.64, 24.12], [-3.96, -3.59, 24.12], [-1.36, -3.22, 22.81], [-2.0, -5.49, 22.81], [-3.19, -1.37, 22.83], [-4.57, 1.62, 22.8], [-4.02, -3.61, 21.29], [-5.11, -0.59, 21.32], [-1.62, -4.39, 20.43], [-5.55, 2.01, 20.49], [-2.31, -1.68, 20.54], [-4.56, -2.12, 33.14], [-5.29, -4.36, 33.13], [-1.51, 0.58, 32.0], [-7.62, -4.81, 32.0], [-2.39, -6.6, 32.04], [-5.94, -2.88, 31.05], [-4.64, -5.83, 31.05], [-0.58, -1.0, 29.62], [-2.76, -7.72, 29.62], [-2.44, 0.88, 29.65], [-6.69, -5.11, 29.65], [-4.69, -5.81, 28.28], [-5.89, -2.9, 28.28], [-2.39, -6.6, 27.34], [-7.61, -4.81, 27.24], [-1.52, 0.58, 27.24], [-5.29, -4.36, 26.22], [-4.57, -2.11, 26.22], [-3.69, -6.15, 25.21], [-6.89, -2.56, 25.22], [-0.22, 0.13, 25.14], [-6.61, -5.14, 24.12], [-2.52, 0.93, 24.13], [-2.74, -7.73, 22.85], [-0.6, -0.99, 22.86], [-4.58, -5.83, 22.78], [-5.94, -2.85, 22.81], [-2.51, 0.95, 21.47], [-6.65, -5.16, 21.42], [-0.3, 0.13, 20.51], [-6.85, -2.62, 20.51], [-3.58, -6.19, 20.47]], "largest_force_eV_per_A": 0.062}, "notes_on_the_results": {"warnings": ["The calculated cell of CuAu differs in shape from its measured one by over 5%, so the fit and the strains may not be the real crystal's."]}, "run_times": ["structure search with the learned potential PET-MAD and D3 (124 atoms): 280 s on 16 vCPUs (AMD EPYC).", "r²SCAN+rVV10 relaxation of a slab in our DFT code, 7 runs (60 to 124 atoms): 64 to 354 s each on 16 vCPUs (AMD EPYC).", "r²SCAN+rVV10 single point of a slab in our DFT code, 7 runs (60 to 124 atoms): 43 to 617 s each on 16 vCPUs (AMD EPYC)."]}